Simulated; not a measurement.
{"what": "Modifying a surface, as before an etch: added Cl, on bare Cu(110)", "coverage": "6 Cl atoms in the cell, which is 8.4 per nm², or 3/4 for each (1×1) cell of the unreconstructed face", "series": "The coverage changes, through 1, 2, 4, 6, 8 and 12 in the cell.", "method": "Plane-wave PAW DFT in our DFT code, with a smooth cutoff centred on 570 eV, a Γ-centred 3×5 mesh, a dipole correction, and Gaussian smearing of 0.2 eV, extrapolated to zero. Slabs and gases were relaxed in r²SCAN+rVV10. RPBE and rev-vdW-DF2 are single points on the r²SCAN+rVV10 structures and lattice, and of those only rev-vdW-DF2 has dispersion. The cell keeps the untreated lattice, so a modified layer can be strained. Energies have no zero-point, thermal or spin–orbit terms, and none is a barrier. Each slab's energy had a search for lower electronic states, spin-polarised ones included. Each gas is the lowest of a few shapes, in each functional's own lowest spin, which needn't be the measured ground state.", "starting_surface": "Cu₆₄, over 71.7 Å². The slab was cut from the bulk crystal, with 8 atomic layers. The lowest 3 are held at the bulk's places.", "search": "Basin hopping with short anneals, on the learned potentials PET-MAD-XS and PET-MAD-S (1.6), which have no spin, tried 7,550 structures, with the added atoms on the surface, in its bonds and beneath it. The lowest structures with other added elements were also tried here, first on a learned potential. The surface's own atoms could move, but none was added or lost. A structure didn't count if a molecule had come off, if two like added atoms had bonded, if one lay among the held atoms, or if it stood over 6 Å above the starting top. DFT calculated 16 of them and relaxed 7, with PET-MAD-S choosing the optimiser's steps. DFT ranked them without spin, apart from the few that had a search for lower states, and then tried 10 of the others again with spin. The lowest in this cell needn't be the real surface's form, nor one that it can reach.", "known_errors": "This kind's check against measurements passed for structures, and missed for energies and levels. In r²SCAN+rVV10, 25 bond lengths of adatoms on metals, Si and Ge were off by a mean 1.3% (0.03 Å), and the commonest site was right in all 30 layers, though for I on Ni(100) the lowest structure was a rebuilt one, and not the measured overlayer. It overbound H, O, Cl and I on metals by a mean 12% of the bond to the free atom (0.41 eV in 14 cases, against a mark of 8%), and by 28% in the four with a halogen. On those 14, rev-vdW-DF2 erred by 12% and RPBE by 5%. They take the lowest calculated coverage, which can be below the measured one. In r²SCAN+rVV10, eight changes of a work function, ionisation energy or electron affinity were off by a mean 38% (0.51 eV, against a mark of 25%), and 11 of 12 measured signs were right. The largest error was 87% (2.6 eV), for O on diamond, where the search found a rebuilt layer that the real surface needn't have. Against nine measured enthalpies of reactions among main-group gases, the bare electronic energies were off by a mean 2% (0.16 eV) in r²SCAN+rVV10, 8% in RPBE, 5% in rev-vdW-DF2 and 2% in HSE06. Against four of tungsten's fluorides, which also lack spin–orbit coupling, r²SCAN+rVV10 overbound by a mean 7% (0.9 eV). Removal energies haven't been checked against measurements, and aren't etch rates. They can jump by several eV between coverages, with how well the hole heals. Of about 1,600 whose remaining atoms another calculation also reached, a fifth were over 10% lower with the rest in its lowest known form. RPBE's removal energies can be far below the others'. In one test each on Si, TiN and HfO₂, relaxing the slabs in RPBE at its own volume raised them by 1, 5 and 19% (up to 0.65 eV), which closed under a fifth of that difference. A second search, twice as hard and from another seed, ended over 0.05 eV a cell above or below the first in 3 of 78 plain overlayers, and in 33 of 76 rebuilt layers. Those 33 differed by a median 3% of the mean reaction energy (0.04 eV), and four by over 10%. On the same structures and one k-point, VASP differed from our DFT code by a mean 0.7% in both 173 reaction energies (0.01 eV) and 100 removal energies (0.03 eV).", "lowest_structure_in_r²SCAN+rVV10": "The added atoms lie on the surface, and break none of its back bonds.", "reaction_energies_eV (negative is downhill)": [{"reaction": "1/2 Cl₂(g) → Cl(surface)", "mean_from_the_starting_surface": {"r²SCAN+rVV10": -2.33, "RPBE": -1.48, "rev-vdW-DF2": -1.98}, "methods_on_its_sign": "they agree", "mean_from_4_to_6_in_the_cell": {"r²SCAN+rVV10": -1.83, "RPBE": -0.73, "rev-vdW-DF2": -1.48}}, {"reaction": "Cl(g) → Cl(surface)", "mean_from_the_starting_surface": {"r²SCAN+rVV10": -3.64, "RPBE": -2.77, "rev-vdW-DF2": -3.39}, "methods_on_its_sign": "they agree"}, {"reaction": "HCl(g) → Cl(surface) + 1/2 H₂(g)", "mean_from_the_starting_surface": {"r²SCAN+rVV10": -1.37, "RPBE": -0.57, "rev-vdW-DF2": -1.12}, "methods_on_its_sign": "they agree"}], "taking_off_an_atom": {"about": "The energy to take one atom of the surface into the gas, alone or with ligands from within 5 Å. PET-MAD-S ranked up to 12 unlike atoms that have enough within that reach, mostly with only their own and the nearest others, and DFT relaxed what the easiest of those left behind. That had no further search, so each value is an upper bound on its reaction's energy in this cell. A lone atom was taken from a modified site. Bonds and moves are net changes, since a like atom can drop into the hole. Only these products were tried.", "from_this_surface": [{"leaves_as": "Cu(g)", "its_unpaired_electrons_in_r²SCAN+rVV10": 1, "energy_eV": {"r²SCAN+rVV10": 4.26, "RPBE": 3.1, "rev-vdW-DF2": 3.69}, "methods_on_the_sign": "they agree", "bonds_cut": {"Cu–Cu": 7, "Cu–Cl": 1}, "net_bonds_gained_by_the_rest": {"Cu–Cl": 7}, "atoms_tried": 3, "largest_move_of_the_rest_Å": 2.16, "with_the_rest_in_its_lowest_known_form": {"about": "Another calculation reached a lower structure of the remaining atoms, by taking CuCl₂ off the surface with added Cl (8 in the cell). Getting there from this one may take several hops, which weren't calculated.", "energy_eV": {"r²SCAN+rVV10": 4.1, "RPBE": 2.61, "rev-vdW-DF2": 3.49}}}, {"leaves_as": "CuCl(g)", "its_unpaired_electrons_in_r²SCAN+rVV10": 0, "energy_eV": {"r²SCAN+rVV10": 3.65, "RPBE": 1.62, "rev-vdW-DF2": 2.97}, "methods_on_the_sign": "they agree", "bonds_cut": {"Cu–Cu": 7, "Cu–Cl": 2}, "net_bonds_gained_by_the_rest": {"Cu–Cl": 1}, "its_ligands": "It had 1 of its 1 ligand already.", "atoms_tried": 8, "largest_move_of_the_rest_Å": 1.79}, {"leaves_as": "CuCl₂(g)", "its_unpaired_electrons_in_r²SCAN+rVV10": 1, "energy_eV": {"r²SCAN+rVV10": 3.77, "RPBE": 1.13, "rev-vdW-DF2": 3.07}, "methods_on_the_sign": "they agree", "bonds_cut": {"Cu–Cu": 7, "Cu–Cl": 3}, "net_bonds_gained_by_the_rest": {"Cu–Cl": -2}, "its_ligands": "It had 1 of its 2 ligands, and took 1 from other atoms.", "atoms_tried": 8, "largest_move_of_the_rest_Å": 2.44}], "from_the_starting_surface": [{"leaves_as": "Cu(g)", "its_unpaired_electrons_in_r²SCAN+rVV10": 1, "energy_eV": {"r²SCAN+rVV10": 4.51, "RPBE": 3.31, "rev-vdW-DF2": 3.91}, "methods_on_the_sign": "they agree", "bonds_cut": {"Cu–Cu": 7}, "atoms_tried": 3, "largest_move_of_the_rest_Å": 0.06}]}, "the_modified_layer": {"about": "All in r²SCAN+rVV10, as means over each group. For the surface's own atoms, two numbers are the values before and after the modification. Bonds are judged by distance. A back bond joins two of the starting surface's atoms, other than H and terminal groups, and counts as broken once it's 25% longer or another atom has gone into it. ICOHP (more negative for a stronger covalent bond, and not a bond energy) and the bond order ICOBI come from our DFT code's own, still provisional projection, and compare only between bonds of the same elements. Bader's charges are left out where their basins are in doubt. Löwdin's depend on the projection, and show only trends.", "added_atoms": [{"atoms": "4 Cl, bonded to 2 Cu", "height_over_those_Å": 1.61, "Bader_charge_e": -0.51, "Löwdin_charge_e": -0.47, "Cl–Cu": {"length_Å": 2.259, "range_Å": [2.21, 2.31], "ICOHP_eV": -1.74, "ICOBI": 0.24}}, {"atoms": "2 Cl, bonded to 3 Cu", "height_over_those_Å": 1.78, "Bader_charge_e": -0.52, "Löwdin_charge_e": -0.47, "Cl–Cu": {"length_Å": 2.452, "range_Å": [2.32, 2.72], "ICOHP_eV": -1.08, "ICOBI": 0.15}}], "lowest_and_highest_added_atom_over_the_starting_top_Å": [1.42, 1.88], "mean_distance_to_the_nearest_like_added_atom_Å": {"Cl": 3.56}, "the_surface's_atoms": [{"atoms": "6 Cu, bonded to 1 Cl of the added atoms", "rise_Å": 0.02, "Bader_charge_e": [-0.01, 0.23], "change_of_Löwdin_charge_e": 0.2, "back_bonds_an_atom": {"before": 8.3, "kept": 8.3}, "kept_back_bonds": {"to": "Cu", "length_Å": [2.49, 2.513], "ICOHP_eV": [-0.89, -0.81], "ICOBI": [0.129, 0.116]}}, {"atoms": "4 Cu, bonded to 2 Cl of the added atoms", "rise_Å": 0.06, "Bader_charge_e": [0.0, 0.31], "change_of_Löwdin_charge_e": 0.3, "back_bonds_an_atom": {"before": 7.0, "kept": 7.0}, "kept_back_bonds": {"to": "Cu", "length_Å": [2.474, 2.52], "ICOHP_eV": [-0.93, -0.82], "ICOBI": [0.142, 0.121]}}], "broken_back_bonds_in_the_cell": 0}, "levels_eV": {"work_function_before_and_after": {"r²SCAN+rVV10": [4.54, 6.07], "RPBE": [4.3, 5.77], "rev-vdW-DF2": [4.73, 6.1]}, "its_change": {"r²SCAN+rVV10": 1.53, "RPBE": 1.48, "rev-vdW-DF2": 1.37}}, "other_structures": {"others_that_r²SCAN+rVV10_relaxed_to_within_0.01_to_0.2_eV_a_cell": 4, "some_with_other_sites_or_bonds (which needn't be the next lowest)": [{"r²SCAN+rVV10_energy_above_this_one_eV_a_cell": 0.03, "added_atoms": "3 Cl bonded to 3 Cu; 2 Cl bonded to 4 Cu; 1 Cl bonded to 2 Cu. Broken bonds of the surface's own: 6. New ones: 3."}]}, "structure": {"about": "Relaxed in r²SCAN+rVV10, in Cartesian Å, and without its 32 deepest atoms.", "cell": [[10.07, 0.0, 0.0], [0.0, 7.121, 0.0], [0.0, 0.0, 28.0]], "added": ["Cl 1.26 3.56 12.60", "Cl 1.26 0.00 12.60", "Cl 4.55 1.78 12.19", "Cl 8.05 5.34 12.18", "Cl 4.46 5.34 12.15", "Cl 8.14 1.78 12.15"], "others": ["Cu 5.03 0.01 10.79", "Cu 5.03 3.55 10.78", "Cu 0.01 7.12 10.78", "Cu 7.55 3.57 10.78", "Cu 7.55 7.11 10.78", "Cu 0.01 3.57 10.78", "Cu 2.51 3.56 10.78", "Cu 2.51 0.00 10.78", "Cu 8.82 1.78 9.52", "Cu 3.76 5.34 9.52", "Cu 8.82 5.34 9.52", "Cu 3.76 1.78 9.51", "Cu 6.29 1.78 9.51", "Cu 6.29 5.34 9.51", "Cu 1.26 1.78 9.50", "Cu 1.26 5.34 9.50", "Cu 10.06 0.00 8.29", "Cu 10.06 3.56 8.29", "Cu 2.53 3.56 8.29", "Cu 7.54 3.56 8.29", "Cu 5.04 7.12 8.29", "Cu 2.53 7.12 8.29", "Cu 7.54 0.00 8.29", "Cu 5.04 3.56 8.29", "Cu 8.81 1.78 7.02", "Cu 3.78 5.34 7.02", "Cu 8.81 5.34 7.02", "Cu 3.78 1.78 7.02", "Cu 1.26 1.78 7.02", "Cu 1.26 5.34 7.02", "Cu 6.29 5.34 7.01", "Cu 6.29 1.78 7.01"]}, "run_times": ["r²SCAN+rVV10 relaxation of the starting surface in our DFT code, with other functionals' single points (64 atoms): 1,625 s on 16 vCPUs (AMD EPYC).", "r²SCAN+rVV10 relaxations of a gas in our DFT code, with other functionals' single points, 7 runs (1 to 3 atoms): 29 to 643 s each on 8 vCPUs (AMD EPYC).", "relaxations with the treatment undone, on the learned potential PET-MAD-S (1.6): 27 s on 32 vCPUs (Intel Xeon).", "r²SCAN+rVV10 relaxations of the surfaces that products leave behind, in our DFT code, with other functionals' single points, 2 runs (63 to 67 atoms): 877 to 2,368 s each on 32 vCPUs (AMD EPYC).", "basin hopping on the learned potentials PET-MAD-XS and PET-MAD-S (1.6), 2 runs (70 atoms): 697 to 1,143 s each on 16 vCPUs (AMD EPYC, Intel Xeon).", "r²SCAN+rVV10 relaxations of a coverage's candidates in our DFT code, with other functionals' single points, 2 runs (70 atoms): 1,724 to 7,733 s each on 32 vCPUs (AMD EPYC, Intel Xeon).", "relaxations with a learned potential, and not DFT (70 atoms): 2 s on one shared H100."]}